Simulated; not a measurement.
{"formula": "NbO2", "space_group": "I4_1/a", "property": "a dopant's or impurity's charge states, levels and formation energy", "of": {"defect": "P on O's site", "site": ["O", "16f", 0.1251, 0.0129, 0.2573]}, "series": ["Guests on O's site in NbO2 (I4_1/a)", "P on O's site in different crystals"], "results": {"r²SCAN": {"method": {"name": "r²SCAN supercell at one k-point, searched from several starting structures in PBEsol, corrected for its size, and set against HSE06's band edges, with the energies of the states that are stable or nearly so from a larger supercell of 192 atoms at four k-points", "program": "VASP 6.6.1 for the supercells and the alignment of the band edges, and our DFT code for the host's permittivities, gap in HSE06 and competing phases, with our own scripts for the search, the relaxations and the size correction", "known_error": "As it's run here, 23 levels of single acceptors were 0.20 eV from measured ones on average, or 48% of their mean depth, and mostly too deep. It gave no value for 1 more, which may be the harder ones. The tests of the method as it's run here weren't blind: the calculation, and our rules for which values count, were refined after results on those cases had been seen, though nothing was fitted to them. With earlier builds and no larger supercell, a blind test missed our pass mark on 15 acceptors, whose depths were 0.20 eV from measured ones on average (75% of the mean depth), and mostly too large. Formation energies were checked only for 8 interstitial 3d metals in Si, and were 0.43 eV (16%) from measured ones on average, and mostly too low.", "formation_energies": "They are VASP's, all lowered by 0.04 eV, which is our DFT code's difference from it on single points at a charge of +1, each with its own elements. That is because VASP's PAW files here are lighter."}, "values": {"host_band_gap_in_HSE06_eV": 1.5, "stable_charges": [1, 0, -1], "transition_levels": [{"charges": "+1/0", "above_valence_band_eV": 0.96, "below_conduction_band_eV": 0.54}, {"charges": "0/-1", "above_valence_band_eV": 1.08, "below_conduction_band_eV": 0.42}], "formation_energy_with_fermi_level_at_valence_band_top_eV": {"+1": 2.72, "0": 3.69, "-1": 4.76}, "formation_energy_with_fermi_level_in_mid_gap_eV": 3.47, "growth_for_these_energies": {"favours_the_defect": "most", "chemical_potentials_from_elements_at_0_K_eV": {"P": -0.87, "O": -3.52}, "in_equilibrium_with": ["solid NbP from the Materials Project", "solid Nb₁₂O₂₉ from the Materials Project"]}, "unpaired_electrons": {"+1": 0, "0": 1, "-1": 0}}, "bader_charges": {"method": "Bader's partition of r²SCAN's density in our DFT code, on VASP's structures and spins, in units of e. They are usually much smaller than formal charges.", "by_the_cell's_charge": {"+1": {"guest": -0.96, "atom_that_it_replaces": -1.23, "nearest_neighbours": [{"element": "Nb", "count": 4, "mean_charge": 2.46, "in_the_perfect_crystal": 2.47}, {"element": "O", "count": 2, "mean_charge": -1.22, "in_the_perfect_crystal": -1.24}]}, "0": {"guest": -1.03, "atom_that_it_replaces": -1.23, "nearest_neighbours": [{"element": "Nb", "count": 4, "mean_charge": 2.35, "in_the_perfect_crystal": 2.47}, {"element": "O", "count": 4, "mean_charge": -1.23, "in_the_perfect_crystal": -1.23}]}, "−1": {"guest": -0.87, "atom_that_it_replaces": -1.23, "nearest_neighbours": [{"element": "Nb", "count": 3, "mean_charge": 2.33, "in_the_perfect_crystal": 2.48}]}}}, "second_code": {"method": "Our DFT code repeated the stable states in r²SCAN as single points on VASP's structures and spins, with its own PAW files and its own energies of the elements. It then searched each for a lower electronic state, with the spin free and the atoms held. The structures, the band edges, any change in a larger supercell and any hydrogen-like estimate are taken from the first calculation, so those aren't checked.", "levels_above_valence_band": {"(+1/0)": {"VASP_eV": 0.96, "dft_eV": 1.05, "difference_as_percent_of_the_gap": 5.7}, "(0/−1)": {"VASP_eV": 1.08, "dft_eV": 1.0, "difference_as_percent_of_the_gap": -4.7}}, "formation_energy_from_the_elements_in_mid_gap": {"VASP_eV": 6.16, "dft_eV": 6.12, "difference_as_percent": -0.6}, "search_by_charge": {"+1": "It found no state more than 0.05 eV lower.", "0": "It found no state more than 0.05 eV lower.", "−1": "It found no state more than 0.05 eV lower."}}}, "HSE06": {"method": {"name": "HSE06 supercell at one k-point, with the atoms relaxed from where r²SCAN left them after a search in PBEsol, and corrected for its size, with r²SCAN's changes of energy in a larger supercell of 192 atoms at four k-points", "program": "Our DFT code, after the semilocal runs in VASP 6.6.1, with our own scripts for the search, the relaxations and the size correction", "known_error": "As it's run here, 22 levels of single acceptors were 0.12 eV from measured ones on average, or 29% of their mean depth. It gave no value for 2 more, which may be the harder ones. The tests of the method as it's run here weren't blind: the calculation, and our rules for which values count, were refined after results on those cases had been seen, though nothing was fitted to them."}, "values": {"host_band_gap_eV": 1.5, "stable_charges": [1, 0, -1], "transition_levels": [{"charges": "+1/0", "above_valence_band_eV": 0.99, "below_conduction_band_eV": 0.51}, {"charges": "0/-1", "above_valence_band_eV": 1.15, "below_conduction_band_eV": 0.35}], "capture_of_a_carrier": {"charge_before": -1, "captures": "hole", "zero_phonon_line_eV": 1.15, "relaxation_energy_eV": 0.72, "mean_phonon_energy_meV": 46, "huang_rhys_factor": null, "classical_barrier_to_nonradiative_capture_eV": 0.06, "emission_peak_if_radiative_eV": null, "emission_width_at_300_K_eV": null}}}, "DD-RSH-CAM": {"method": {"name": "DD-RSH-CAM supercell at one k-point, with the atoms relaxed from where r²SCAN left them after a search in PBEsol, and corrected for its size, with r²SCAN's changes of energy in a larger supercell of 192 atoms at four k-points", "program": "Our DFT code, after the semilocal runs in VASP 6.6.1, with our own scripts for the search, the relaxations and the size correction", "known_error": "As it's run here, 20 levels of single acceptors were 0.53 eV from measured ones on average, or 122% of their mean depth, and mostly too deep. We count that as a miss. It gave no value for 4 more, which may be the harder ones. The tests of the method as it's run here weren't blind: the calculation, and our rules for which values count, were refined after results on those cases had been seen, though nothing was fitted to them."}, "values": {"host_band_gap_eV": 1.53, "stable_charges": [1, 0, -1], "transition_levels": [{"charges": "+1/0", "above_valence_band_eV": 0.99, "below_conduction_band_eV": 0.54}, {"charges": "0/-1", "above_valence_band_eV": 1.15}], "capture_of_a_carrier": {"charge_before": -1, "captures": "hole", "zero_phonon_line_eV": 1.15, "relaxation_energy_eV": 0.71, "mean_phonon_energy_meV": null, "huang_rhys_factor": null, "classical_barrier_to_nonradiative_capture_eV": 0.07, "emission_peak_if_radiative_eV": null, "emission_width_at_300_K_eV": null}}}}, "formation_energy_from_the_elements_in_mid_gap": {"about": "The guest comes from its element at 0 K, and any atom that it replaces returns to its own, so no compound limits their chemical potentials. The Fermi level is in the middle of HSE06's gap, and each method has its own lowest charge there. The elements have r²SCAN's structures and magnetic orders in each method, but for weak moments and moves worth under 0.05 eV, and any change that r²SCAN found in a larger supercell is added in each. Unless it's noted otherwise, the r²SCAN and rev-vdW-DF2 values are VASP's, shifted by our DFT code's difference from it on single points in r²SCAN. The HSE06 value comes from the same code and supercells as its levels, with no dispersion forces. The rev-vdW-DF2 value comes from single points in VASP on r²SCAN's structures and spins, at each charge within 0.5 eV of the lowest in r²SCAN. HSE06's and rev-vdW-DF2's formation energies haven't been checked against measurements.", "r²SCAN": {"program": "VASP, shifted towards our DFT code", "charge": 1, "energy_eV": 6.12}, "HSE06": {"program": "our DFT code", "charge": 1, "energy_eV": 6.05, "by_charge_with_fermi_level_at_valence_band_top_eV": {"+1": 5.3, "0": 6.29, "−1": 7.45}}, "rev-vdW-DF2": {"program": "VASP, shifted towards our DFT code", "charge": 1, "energy_eV": 5.84}, "agreement": {"on_the_sign": "they agree", "spread_eV": 0.28, "spread_as_percent_of_the_mean_size": 5}}, "explaining_quantities": {"about": "These are for the first supercell, and the charges that came out stable, except those whose energy is only an estimate. Each functional relaxes from the last one's structure, and stops once it's predicted to gain under 8 meV more (16 in r²SCAN, after its first step), so distances may be a few hundredths of an Å off its own minimum, or still the last one's. One k-point can split bonds that should be equal, by as much as 6% for a soft centre in a narrow gap, and so a splitting of that size doesn't show a real distortion. A guest's move off its site may be false too. Orbitals are Kohn–Sham ones at the supercell's one k-point, which misses the band edges, and count from that functional's own valence-band top with no correction for the cell's charge, so they aren't transition levels. The nearest atoms needn't all be bonded.", "host_band_edges_on_r²SCAN's_structure_with_the_mean_potentials_aligned": {"r²SCAN": {"valence_band_top_eV": 0.0, "conduction_band_bottom_eV": 0.7}, "HSE06": {"valence_band_top_eV": -0.5, "conduction_band_bottom_eV": 1.0}}, "host_static_permittivity_in_r²SCAN_principal_values": [21.6, 35.6, 35.6], "r²SCAN": {"moments_and_shares": "within VASP's atomic spheres", "nearest_atoms_of_the_replaced_atom_Å": {"Nb": [2.02, 2.05, 2.06]}, "by_charge": {"+1": {"nearest_atoms_Å": {"Nb": [2.3, 2.4, 2.46, 2.67], "O": [2.67, 2.79, 2.84, 2.86]}, "guest_off_its_site_Å": 0.73, "largest_move_of_a_host_atom_Å": 0.45, "the_cell's_moment_μB": 0, "highest_filled_orbital": {"eV": 0.11, "percent_on_the_guest": 1}, "lowest_empty_orbital": {"eV": 0.72, "percent_on_the_guest": 0}}, "0": {"nearest_atoms_Å": {"Nb": [2.35, 2.38, 2.39, 2.59], "O": [2.64, 2.76, 2.83, 2.85, 2.9, 2.94]}, "guest_off_its_site_Å": 0.91, "largest_move_of_a_host_atom_Å": 0.48, "the_cell's_moment_μB": 1, "moment_on_the_guest_μB": -0.01, "highest_filled_orbital": {"eV": 0.32, "percent_on_the_guest": 1}, "lowest_empty_orbital": {"eV": 0.72, "percent_on_the_guest": 1}}, "-1": {"nearest_atoms_Å": {"Nb": [2.24, 2.37, 2.38]}, "guest_off_its_site_Å": 0.11, "largest_move_of_a_host_atom_Å": 0.42, "the_cell's_moment_μB": 0, "highest_filled_orbital": {"eV": 0.11, "percent_on_the_guest": 0}, "lowest_empty_orbital": {"eV": 0.75, "percent_on_the_guest": 0}}}}, "HSE06": {"moments_and_shares": "Hirshfeld's and Voronoi's, in our DFT code", "nearest_atoms_of_the_replaced_atom_Å": {"Nb": [2.01, 2.04, 2.06]}, "by_charge": {"+1": {"nearest_atoms_Å": {"Nb": [2.28, 2.34, 2.41, 2.78], "O": [2.74, 2.77, 2.83]}, "guest_off_its_site_Å": 0.6, "largest_move_of_a_host_atom_Å": 0.43, "the_cell's_moment_μB": 0, "highest_filled_orbital": {"eV": 0.19, "percent_on_the_guest": 8}, "lowest_empty_orbital": {"eV": 1.54, "percent_on_the_guest": 2}}, "0": {"nearest_atoms_Å": {"Nb": [2.29, 2.34, 2.39, 2.69], "O": [2.73, 2.75, 2.77, 2.8]}, "guest_off_its_site_Å": 0.72, "the_cell's_moment_μB": 1, "moment_on_the_guest_μB": 0.01, "highest_filled_orbital": {"eV": 0.36, "percent_on_the_guest": 3}, "lowest_empty_orbital": {"eV": 1.58, "percent_on_the_guest": 2}}, "-1": {"nearest_atoms_Å": {"Nb": [2.21, 2.38, 2.39]}, "guest_off_its_site_Å": 0.1, "largest_move_of_a_host_atom_Å": 0.45, "the_cell's_moment_μB": 0, "highest_filled_orbital": {"eV": 0.21, "percent_on_the_guest": 0}, "lowest_empty_orbital": {"eV": 1.57, "percent_on_the_guest": 0}}}}, "DD-RSH-CAM": {"moments_and_shares": "Hirshfeld's and Voronoi's, in our DFT code", "nearest_atoms_of_the_replaced_atom_Å": {"Nb": [2.01, 2.04, 2.06]}, "by_charge": {"+1": {"nearest_atoms_Å": {"Nb": [2.27, 2.35, 2.42, 2.84], "O": [2.76, 2.78]}, "guest_off_its_site_Å": 0.54, "largest_move_of_a_host_atom_Å": 0.41, "the_cell's_moment_μB": 0, "highest_filled_orbital": {"eV": 0.15, "percent_on_the_guest": 6}, "lowest_empty_orbital": {"eV": 1.59, "percent_on_the_guest": 2}}, "0": {"nearest_atoms_Å": {"Nb": [2.28, 2.35, 2.4, 2.75], "O": [2.75, 2.76, 2.81, 2.82]}, "guest_off_its_site_Å": 0.65, "largest_move_of_a_host_atom_Å": 0.45, "the_cell's_moment_μB": 1, "moment_on_the_guest_μB": 0.01, "highest_filled_orbital": {"eV": 0.3, "percent_on_the_guest": 2}, "lowest_empty_orbital": {"eV": 1.62, "percent_on_the_guest": 1}}, "-1": {"nearest_atoms_Å": {"Nb": [2.21, 2.38, 2.39]}, "guest_off_its_site_Å": 0.09, "largest_move_of_a_host_atom_Å": 0.45, "the_cell's_moment_μB": 0, "highest_filled_orbital": {"eV": 0.18, "percent_on_the_guest": 0}, "lowest_empty_orbital": {"eV": 1.59, "percent_on_the_guest": 0}}}}}, "structure": {"host": {"relaxed_in": "r²SCAN", "relaxed_by": "our DFT code", "origin_choice": 2, "cell": {"a": 13.726, "c": 5.99}, "sites": [["Nb", "16f", 0.114, 0.1244, 0.4736], ["Nb", "16f", 0.1251, 0.3845, 0.2206], ["O", "16f", 0.0127, 0.3742, 0.9898], ["O", "16f", 0.0259, 0.3757, 0.5032], ["O", "16f", 0.1251, 0.0129, 0.2573], ["O", "16f", 0.125, 0.0239, 0.7486]], "starting_structure": "a measured one from the Crystallography Open Database"}, "defect_in_r²SCAN": {"supercell_vectors_Å": [[-6.863, -6.863, -2.995], [-6.863, 6.863, -2.995], [0.0, 0.0, -11.981]], "the_16_nearest_atoms_from_the_guest_by_charge_Å": {"+1": [["Nb", 0.58, 1.38, 1.74], ["Nb", 0.85, 1.85, -1.28], ["Nb", 0.73, -2.35, 0.06], ["Nb", -2.36, 1.24, 0.19], ["O", -1.38, 1.77, -1.45], ["O", -0.67, -2.12, 1.68], ["O", -0.87, -2.4, -1.25], ["O", -2.77, -0.67, 0.2], ["O", 0.67, 0.15, -2.79], ["O", -1.42, 1.75, 1.84], ["O", 0.72, 2.95, 0.47], ["Nb", 0.66, -1.78, -2.61], ["O", 2.03, -1.9, 1.64], ["O", 2.21, -2.02, -1.23], ["O", 0.64, -0.01, 3.21], ["O", 2.7, 1.52, -1.27]], "0": [["Nb", 0.72, 1.47, 1.69], ["Nb", 0.97, 1.8, -1.21], ["Nb", 0.87, -2.21, 0.25], ["Nb", -2.23, 1.29, 0.33], ["O", -1.21, 1.89, -1.4], ["O", -2.65, -0.69, 0.34], ["O", -0.72, -2.4, -1.31], ["O", -0.5, -2.08, 1.87], ["O", 0.85, 0.19, -2.77], ["O", -1.26, 1.75, 1.99], ["Nb", 0.82, -1.72, -2.44], ["O", 0.82, 3.04, 0.46], ["O", 2.35, -1.97, -1.09], ["O", 2.18, -1.85, 1.8], ["O", 0.79, 0.1, 3.29], ["O", 2.84, 1.53, -1.22]], "-1": [["Nb", -0.17, 1.42, 1.72], ["Nb", 0.17, 1.95, -1.33], ["Nb", 0.05, -2.37, -0.19], ["O", -1.31, -2.07, 1.51], ["O", 1.38, -2.05, 1.51], ["O", -1.87, 1.7, -1.45], ["O", 0.02, 0.23, -2.91], ["O", -1.53, -2.13, -1.4], ["O", 1.93, 1.63, 1.61], ["O", 1.58, -2.09, -1.46], ["O", 0.01, 2.99, 0.42], ["O", 2.08, 1.68, -1.45], ["O", -2.11, 1.65, 1.61], ["O", 0.01, 0.01, 3.15], ["Nb", 0.02, -1.68, -2.8], ["O", -3.32, -0.52, 0.08]]}}}, "notes": {"on all the methods": ["The perfect crystal gains by a distortion that a defect or a carrier set off in another calculation, so it is probably unstable at 0 K. These numbers count from the undistorted form, and a state whose cell has taken up that distortion comes out too low.", "Charges from +1 to −1 were calculated, in a supercell of 96 atoms whose images lie 10.2 Å apart. There, at one mean-value k-point, away from Γ, VASP relaxed 193 defect structures with PBEsol, and then, with r²SCAN, the best at each charge that the defect held. A relaxation stops, often at its first step in the second functional, once it is predicted to gain under 4 meV more in the first or 8 meV in the second (16 after its first step), and that gain is counted. One that runs out of steps may have up to 50 meV left. The size correction (after Kumagai and Oba) uses a static permittivity of 22 to 36 by axis. Of the structures in PBEsol, 28 began from random distortions on the reported site, at charges of +1, 0 and −1, and one of these came to no usable end. Where PBEsol left other forms near the best there, the lowest few were relaxed in r²SCAN too. Last, two in PBEsol began from the best structure of a nearby charge. That stage, with its finds carried to nearby charges, lowered the first supercell's own state by 0.30 eV at 0. Each of three sites of O had its own search through the charges. The numbers here are for the site O3, on which the defect costs least in r²SCAN, to within 0.05 eV, at a charge of +1. Of the four sites that O has, only three were calculated.", "The levels on the other sites are only for information, and are from r²SCAN's energies in the first supercell, counted from HSE06's valence-band top. On O1 it costs 0.24 eV less in mid-gap, and has (+7/0) unsettled at 0.84 eV; (0/−1) at 0.90 eV. On O4 it costs 0.67 eV less in mid-gap, and has (+5/+1) unsettled at 0.98 eV; (+1/−1) unsettled at 1.08 eV. So a lower state on another site may have been missed.", "Only the nearest neighbours are listed, so longer bonds may be left out.", "An element's sites are numbered in the order in which the structure lists them.", "Every value leaves out spin–orbit coupling, which in r²SCAN hardly changes the host's gap.", "The host was relaxed with its symmetry kept. On a coarser k-mesh that both codes took, VASP's gap with the supercell's PAW files differs from our DFT code's in HSE06 by −0.031 eV (−2.1%).", "DD-RSH-CAM's share of exact exchange comes from the electronic permittivity in r²SCAN, and wasn't made self-consistent. Fitted to the screening in the random-phase approximation on r²SCAN's bands, its inverse range is 1.37 Å⁻¹.", "The search can still miss a lower structure. In 91 settled defects of a random sample, twelve further random starting structures at each charge that they held lowered the least energy at some Fermi level by over 0.1 eV in 11, in r²SCAN's first supercell. The median of those falls was 0.4 eV (17% of the gap), and the largest 1.9 eV. Counting unstable charges too, 27 of 424 states fell by over 0.1 eV. This record's values include no such further random structures.", "At a charge of 0, the stage with random starts replaced the search's earlier state, for a gain of under 0.5 eV. That earlier state didn't go on to any larger supercell or hybrid, where it could be the lower. ", "To scale any error here, 0.1 eV is 6.7% of this crystal's gap in HSE06. The tests and other runs of ours that the methods' notes cite mostly used earlier builds of the programs."], "on r²SCAN": ["Aligned by the mean electrostatic potential, HSE06's valence-band top lies 0.50 eV below r²SCAN's, and its conduction-band bottom 0.31 eV above r²SCAN's, whose gap is 0.70 eV with the supercell's settings. Unless it is said below, a deep level stays put while those edges move, so its depth changes by that edge's shift.", "With r²SCAN, VASP also relaxed the states that are stable or nearly so in a larger supercell, of 192 atoms whose images lie 13.2 Å apart, and corrected them likewise. That changed their energies by +0.02 eV at +1, 0.00 eV at 0 and +0.03 eV at −1. In that cell they and the perfect crystal were last relaxed with four k-points in place of one, which by itself changed their energies by up to 0.03 eV. The results include those changes, while the structures and the relaxation that follows a capture are the first cell's. Any other charge takes the change of the nearest one that was repeated. Counting from the valence-band top, the first cell alone gave (+1/0) at 0.98 eV; (0/−1) at 1.04 eV.", "At a charge of −1, it has 3 Nb at 2.24 to 2.38 Å, where O had 3 Nb at 2.01 to 2.06 Å. At a charge of 0, with one unpaired electron and 45% of the atoms' spin on one Nb, it has 4 Nb at 2.35 to 2.59 Å and 4 O at 2.64 to 2.85 Å, where O had 3 Nb at 2.01 to 2.06 Å and 2 O at 2.73 to 2.86 Å, and lies 0.9 Å off the site. At a charge of +1, it has 4 Nb at 2.30 to 2.67 Å and 2 O at 2.67 to 2.79 Å, where O had 3 Nb at 2.01 to 2.06 Å and 1 O at 2.73 Å, and lies 0.7 Å off the site.", "At a charge of −1 the defect can capture a hole from the valence-band top, which frees 1.08 eV. Its luminescence isn't settled, since with the atoms held the charge of 0 didn't stay on the defect, so these numbers are only for information. The atoms then move, by 11.6 amu^½ Å in mass-weighted distance, and give 0.47 eV to phonons, so the emission peaks at 0.61 eV. Of that relaxation, 0.07 eV is the correction for the cell's size, mostly for the ions' polarisation beyond it. The motion and its forces are only those within the cell. By the forces that set off that motion, the phonons' mean energy is 27 meV, and so the Huang–Rhys factor is 17. That makes the band 0.27 eV wide at half its height in the cold, and 0.38 eV at 300 K. The two states' parabolas cross 0.20 eV up, which is the classical barrier to capture without light. Any error in HSE06's gap passes into these energies.", "O₂ is taken as no richer than at 1000 K and 1 bar, and all else is at 0 K.", "The charge 0 is stable by only 0.06 eV, which is within this method's error, so it may not be stable at all.", "The chemical potentials rest on energies at 0 K in r²SCAN, by our DFT code, of the elements, the host and any competing phases, each relaxed within its symmetry and searched for lower magnetic states in small cells. Those phases were picked from lists of known and predicted crystals by earlier calculations and learned potentials' estimates, so one may have been missed. Unmeasured cells that seem to be only the host with a little of the guest weren't counted.", "By these energies, which may misrank them, this crystal lies at least 3 meV per atom above another form of its formula. Competing phases that are at least four fifths that formula were raised by as much for that part of their atoms, or that difference would count many times over.", "Between the charges +1 and 0 this P's Bader charge changes by only 0.07 e, so the carriers that make that difference probably lie mostly on the host's atoms."], "on HSE06": ["Our DFT code then relaxed the perfect cell and three of the defect's structures in HSE06, on the same lattice. The perfect cell's atoms moved by up to 0.03 Å, which gained 0.30 eV, and the defect's structures were given the same moves beforehand. The valence-band top and the gap of 1.50 eV are HSE06's by our DFT code for the crystal's own cell, whose atoms were relaxed likewise, but on a k-mesh and with its symmetry kept. That hardly changed the gap.", "At each structure's end our DFT code searched for a lower electronic state, with the net spin free. The atoms were held in that search, so it can miss a state that is lower only once they have moved. For the states that count it found none more than 0.03 eV lower.", "With r²SCAN, VASP also relaxed the states that are stable or nearly so in a larger supercell, of 192 atoms whose images lie 13.2 Å apart, and corrected them likewise. That changed their energies by +0.02 eV at +1, 0.00 eV at 0 and +0.03 eV at −1. In that cell they and the perfect crystal were last relaxed with four k-points in place of one, which by itself changed their energies by up to 0.03 eV. HSE06 wasn't run in that cell, and its energies at those charges are given the same changes. Any other charge takes the change of the nearest one that was repeated.", "As the Fermi level rises through the gap, the defect's charge goes from +1 to 0, then −1. (+1/0) lies 0.99 eV above the valence-band top and 0.51 eV below the conduction-band bottom. (0/−1) lies 1.15 eV above the valence-band top and 0.35 eV below the conduction-band bottom.", "Counting from the valence-band top, the study from r²SCAN's energies, in the same gap, has (+1/0) at 0.96 eV; (0/−1) at 1.08 eV.", "At a charge of −1, it has 3 Nb at 2.21 to 2.39 Å, where O had 3 Nb at 2.00 to 2.06 Å. At a charge of 0, with one unpaired electron and 58% of the atoms' spin on one Nb, it has 4 Nb at 2.29 to 2.69 Å and 3 O at 2.73 to 2.77 Å, where O had 3 Nb at 2.00 to 2.06 Å and 2 O at 2.77 to 2.90 Å, and lies 0.7 Å off the site. At a charge of +1, it has 3 Nb at 2.28 to 2.41 Å and 2 O at 2.74 to 2.77 Å, where O had 3 Nb at 2.00 to 2.06 Å and 2 O at 2.77 to 2.90 Å, and lies 0.6 Å off the site.", "The defect's own relaxation in HSE06 gained 0.56 eV at +1, 0.48 eV at 0 and 0.30 eV at −1.", "At a charge of −1 the defect can capture a hole from the valence-band top, which frees 1.15 eV. The atoms then move, by 10.1 amu^½ Å in mass-weighted distance, and give 0.72 eV to phonons, so the emission peaks at 0.43 eV. Of that relaxation, 0.05 eV is the correction for the cell's size, mostly for the ions' polarisation beyond it. The motion and its forces are only those within the cell. By the forces that set off that motion, the phonons' mean energy is 46 meV. That makes the band 0.43 eV wide at half its height in the cold, and 0.51 eV at 300 K. The two states' parabolas cross 0.06 eV up, which is the classical barrier to capture without light. Any error in HSE06's gap passes into these energies. Stiff modes rule the phonons' mean energy, and far softer ones the atoms' motion, so that Huang–Rhys factor can't be trusted. By these energies so much of what the capture frees goes to phonons that it would hardly give light, so its peak and width are only for information. This hybrid's light, as it's calculated here, wasn't checked against measurement. This capture's relaxation rests on one k-point in the first supercell, and has no usable check on more. ", "The charge 0 is stable by only 0.08 eV, which is within this method's error, so it may not be stable at all."], "on DD-RSH-CAM": ["Our DFT code then relaxed the perfect cell and three of the defect's structures in DD-RSH-CAM, on the same lattice. The perfect cell's atoms moved by up to 0.04 Å, which gained 0.40 eV, and the defect's structures were given the same moves beforehand. The valence-band top and the gap of 1.53 eV are DD-RSH-CAM's by our DFT code for the crystal's own cell, whose atoms were relaxed likewise, but on a k-mesh and with its symmetry kept. That narrowed the gap by 0.02 eV. DD-RSH-CAM's share of exact exchange falls from 100% at short range to 10% at long range, which is the inverse of the crystal's electronic permittivity, and is half way between at 0.3 Å. Where a band edge is made of d levels whose shell isn't full, DD-RSH-CAM's gap can be far too wide: by 1 to 3 eV in the monoxides from MnO to NiO (Liu et al., 2020, J. Phys.: Condens. Matter 32, 015502). In our tests it is 0.7 eV too wide in TiO₂, whose shell is empty, and in LiCoO₂, whose cobalt has no moment, it is 6.5 eV where HSE06 gives 4.2.", "At each structure's end our DFT code searched for a lower electronic state, with the net spin free. The atoms were held in that search, so it can miss a state that is lower only once they have moved. For the states that count it found none more than 0.03 eV lower.", "With r²SCAN, VASP also relaxed the states that are stable or nearly so in a larger supercell, of 192 atoms whose images lie 13.2 Å apart, and corrected them likewise. That changed their energies by +0.02 eV at +1, 0.00 eV at 0 and +0.03 eV at −1. In that cell they and the perfect crystal were last relaxed with four k-points in place of one, which by itself changed their energies by up to 0.03 eV. DD-RSH-CAM wasn't run in that cell, and its energies at those charges are given the same changes. Any other charge takes the change of the nearest one that was repeated.", "As the Fermi level rises through the gap, the defect's charge goes from +1 to 0, then −1. (+1/0) lies 0.99 eV above the valence-band top and 0.54 eV below the conduction-band bottom. (0/−1) lies 1.15 eV above the valence-band top and 0.38 eV below the conduction-band bottom.", "Counting from the valence-band top, the study from r²SCAN's energies, in HSE06's gap of 1.5 eV, has (+1/0) at 0.96 eV; (0/−1) at 1.08 eV. That puts (+1/0) 0.54 eV and (0/−1) 0.42 eV below HSE06's conduction-band bottom.", "At a charge of −1, it has 3 Nb at 2.21 to 2.39 Å, where O had 3 Nb at 2.00 to 2.07 Å. At a charge of 0, with one unpaired electron and 60% of the atoms' spin on one Nb, it has 4 Nb at 2.28 to 2.75 Å and 2 O at 2.75 Å, where O had 3 Nb at 2.00 to 2.07 Å and 2 O at 2.78 to 2.91 Å, and lies 0.7 Å off the site. At a charge of +1, it has 3 Nb at 2.27 to 2.42 Å and 1 O at 2.76 Å, where O had 3 Nb at 2.00 to 2.07 Å and 1 O at 2.78 Å, and lies 0.5 Å off the site.", "The defect's own relaxation in DD-RSH-CAM gained 0.64 eV at +1, 0.58 eV at 0 and 0.36 eV at −1.", "At a charge of −1 the defect can capture a hole from the valence-band top, which frees 1.15 eV. The atoms then move, by 9.5 amu^½ Å in mass-weighted distance, and give 0.71 eV to phonons, so the emission peaks at 0.44 eV. Of that relaxation, 0.05 eV is the correction for the cell's size, mostly for the ions' polarisation beyond it. The motion and its forces are only those within the cell. The two states' parabolas cross 0.07 eV up, which is the classical barrier to capture without light. Any error in DD-RSH-CAM's gap passes into these energies. With the atoms held, the captured hole's level lies near its band as the supercell's own run has that, which needn't be at the edge from which these energies count. So it may be mixed with that band's states, which would weaken the forces, and the phonons' energy, the Huang–Rhys factor and any emission's width aren't settled. By these energies so much of what the capture frees goes to phonons that it would hardly give light, so its peak is only for information. This hybrid's light, as it's calculated here, wasn't checked against measurement. This capture's relaxation rests on one k-point in the first supercell, and has no usable check on more. ", "The charge 0 is stable by only 0.08 eV, which is within this method's error, so it may not be stable at all."]}, "run_times": ["HSE06 single point, with a search for lower states, in our DFT code (96 atoms): 24 s on one H100.", "HSE06 relaxation, with a search for lower states, in our DFT code (96 atoms): 22 s on one H200.", "HSE06 band edges of the host in our DFT code (48 atoms): 78 s on 16 vCPUs (AMD EPYC).", "HSE06 relaxation of the host's own cell in our DFT code (48 atoms): 531 s on 8 vCPUs (AMD EPYC).", "HSE06 band edges of the host in our DFT code (48 atoms): 174 s on 8 vCPUs (AMD EPYC).", "HSE06 relaxation, with a search for lower states, in our DFT code, 4 runs (96 atoms): 2,646 to 11,717 s each on 8 vCPUs (Intel Xeon).", "DD-RSH-CAM single point, with a search for lower states, in our DFT code, 2 runs (96 atoms): 1,135 to 4,035 s each on 8 vCPUs (AMD EPYC, Intel Xeon).", "DD-RSH-CAM relaxation, with a search for lower states, in our DFT code, 5 runs (96 atoms): 818 to 9,190 s each on 8 vCPUs (AMD EPYC, Intel Xeon).", "DD-RSH-CAM band edges of the host in our DFT code (48 atoms): 197 s on 16 vCPUs (AMD EPYC).", "DD-RSH-CAM relaxation of the host's own cell in our DFT code (48 atoms): 778 s on 8 vCPUs (AMD EPYC).", "DD-RSH-CAM band edges of the host in our DFT code (48 atoms): 281 s on 8 vCPUs (AMD EPYC).", "HSE06 single point, with a search for lower states, in our DFT code (96 atoms): 5,407 s on 8 vCPUs (Intel Xeon).", "HSE06 single point of a reference in our DFT code, 2 runs (2 to 4 atoms): 10 to 20 s each on 8 vCPUs (AMD EPYC).", "r²SCAN single point, with a search for lower states, in our DFT code, 4 runs (96 atoms): 168 to 643 s each on 8 vCPUs (AMD EPYC, Intel Xeon).", "r²SCAN single point of a reference in our DFT code, 2 runs (2 to 4 atoms): 3 to 9 s each on 8 vCPUs (AMD EPYC)."]}